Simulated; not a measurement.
{"formula": "CoSnSb", "space_group": "F-43m", "property": "relaxed structure and formation energy", "method": {"name": "r²SCAN", "program": "dft", "known_error": "On compounds other than oxides and halides in our tests, it missed measured formation enthalpies by 0.06 eV per atom and volumes by 1.6% on average. Its competing phases and elements may have used any of our builds. Put on one zero, their energies agreed within 0.13 meV per atom in nine of ten, but about one magnetic run in fifty ended in another state."}, "notes": ["A learned potential took the relaxation's first steps, and DFT finished it. No distortion of lower symmetry was looked for, except any that an order of spins or orbitals brings, so the crystal may be unstable against one.", "The values with spin–orbit coupling rest on a further run, with no atom moved. All the others leave it out.", "The hull is built from a list of measured and predicted phases of these elements, in the same method. Most of those were relaxed by a learned potential and then loosely by DFT, which in a few left the potential's cell as it was.", "In our tests the cohesive energies of 22 transition metals missed by 0.4 eV per atom on average, and a compound carries its elements' errors in proportion.", "The states at the Fermi level are averaged over about 0.1 eV.", "Our list of phases has no other structure of this formula, so none was compared.", "r²SCAN puts the magnetic metals Cr, Fe and Co too low in energy beside many of their compounds, so one that has been made can seem unstable, most of all where that element is among its competing phases. In our tests, the formation energies of CoSb, Co₂P, Zr₂Co, HfCo₂, FeGe, FeSi and Cr₃Si lay about 0.1 to 0.2 eV per atom above measured ones, but those of Pt's alloys with Cr or Fe (CrPt₃, FePt, FePt₃ and Fe₃Pt) lay about as far below. r²SCAN puts grey tin, the reference for Sn, about 0.1 eV per atom too far below white tin, the metal (against the real difference in Mehl et al., arXiv:2010.07168). So a metal's formation energy can be about 0.1 eV too high for each Sn atom, as our fit to measured intermetallics also finds, with a wide scatter. That changes its energy above the hull only where elemental Sn is a competing phase."], "values": {"formation_energy_eV_per_atom": 0.086, "energy_above_hull_meV_per_atom": 149, "cohesive_energy_eV_per_atom": 3.42, "band_gap_eV": 0.0, "states_at_fermi_level_per_eV_per_atom": 0.51, "unenhanced_sommerfeld_coefficient_mJ_per_K2_per_mol_of_atoms": 1.2, "density_g_per_cm3": 8.4, "volume_Å3_per_atom": 19.73, "magnetic_order": "none", "formation_energy_with_spin_orbit_eV_per_atom": 0.09, "band_gap_with_spin_orbit_eV": 0.0, "states_at_fermi_level_with_spin_orbit_per_eV_per_atom": 0.5, "dimensions_of_bonding": 3, "is_polar": false, "nearest_neighbours_Å": {"Co–Sb": 2.68, "Co–Sn": 2.68}, "neighbours": {"Co": "4 Sn at 2.68 Å and 4 Sb at 2.68 Å", "Sn": "4 Co at 2.68 Å and 6 Sb at 3.09 Å", "Sb": "4 Co at 2.68 Å and 6 Sn at 3.09 Å"}, "lowest_mixture_of_other_formulas": [{"formula": "CoSb3", "space_group": "Im-3", "share_of_atoms": 0.444, "formation_energy_eV_per_atom": -0.142, "structure_is_from": "the Materials Project"}, {"formula": "Sn", "share_of_atoms": 0.333}, {"formula": "Co", "share_of_atoms": 0.222}], "energy_above_that_mixture_meV_per_atom": 149}, "structure": {"cell": {"a": 6.187}, "sites": [["Co", "4a", 0, 0, 0], ["Sn", "4c", 0.25, 0.25, 0.25], ["Sb", "4d", 0.75, 0.75, 0.75]], "relaxed_in": "r²SCAN", "before_relaxation": {"source": "a calculated one from the Open Quantum Materials Database", "space_group": "F-43m", "cell": {"a": 6.244}, "sites": [["Co", "4a", 0, 0, 0], ["Sn", "4c", 0.25, 0.25, 0.25], ["Sb", "4d", 0.75, 0.75, 0.75]]}}, "notes_on_the_results": {"notes": ["The formation energy is relative to ferromagnetic fcc Co (lower in r²SCAN than its usual form), grey Sn and rhombohedral Sb.", "No lower state came from starting with parallel or opposed spins. The first, coarse run had moments, which died in the relaxation."]}, "run_times": {"relaxation_and_ground_state": ["The learned potential PET-OMat, first guess at the structure, which DFT may not use (3 atoms): 10 s on 4 vCPUs (Intel Xeon).", "r²SCAN single point, 7 runs: from 4 s (3 atoms, 8×8×8 k-mesh, light settings) to 12 s (6 atoms, 256 k-points, spin-polarised, light settings) on 4 vCPUs (AMD EPYC), summing to 53 s.", "r²SCAN relaxation, 3 runs (3 atoms, 4 steps): from 9 s (9×9×9 k-mesh, spin-polarised) to 13 s (15×15×15 k-mesh) on 4 vCPUs (AMD EPYC), summing to 33 s.", "r²SCAN single point with band energies (3 atoms, 9×9×9 k-mesh, bands at 132 k-points): 7 s on 4 vCPUs (AMD EPYC).", "r²SCAN single point with density of states (3 atoms, 13×13×13 k-mesh): 7 s on 4 vCPUs (AMD EPYC).", "r²SCAN+SOC single point with density of states (3 atoms, 13×13×13 k-mesh): 17 s on 4 vCPUs (AMD EPYC).", "Together these used 8.5 vCPU-minutes."]}}